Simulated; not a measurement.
{"material": "amorphous ZrO₂ on InAs", "family": "amorphous insulators on silicon, germanium and other cubic channels", "design": {"channel": "InAs", "host": "Zr", "guest": "Zr", "share": 0.1, "nitrogen": 0}, "what": "one periodic stack of amorphous ZrO₂ and InAs(001), with two interfaces", "formula": "In48Zr50As40O112", "method": "A stack is periodic, with two abrupt interfaces on InAs(001), and has no native oxide, interlayer, hydrogen or fixed charge. Both of the channel's faces end in In. The insulator has just enough extra anions to take the electrons of the faces' cut bonds. The insulator was melted and quenched between the faces by the learned potential PET-MAD, with every mass set to 25 u, under restraints that keep the channel whole, its back bonds free of anions, the anions apart and the film unpolarised. Then r²SCAN relaxed it for up to about eight steps at one k-point, with the channel's inner planes held, and lined up the two sides by the potentials at their atoms. The insulator's edges are medians over 6 cells of the glass alone, which PET-MAD quenched and r²SCAN relaxed. They are from PBE0 with 1/ε∞ of exact exchange, in one snapshot of PET-MAD's zero-point and 300 K vibrations. The channel's edges are HSE06's at r²SCAN's lattice, with the valence edge raised as spin–orbit coupling raises r²SCAN's. The code is our DFT code, but for the channel's lattice and spin–orbit shift and the glass's ε∞, which are VASP's.", "check_against_measurements": {"summary": "This method failed its check, against internal photoemission from one group on 12 channels and photoemission from seven groups on silicon. Between channels, a change in the insulator's conduction edge over the channel's valence edge was 0.68 eV off (root mean square), where 0.5 was allowed and predicting no change gives 0.70. A change of insulator was 0.69 eV off for electrons, against 0.64, and 0.87 for holes, against 0.92. Without silica, both were about twice as far off as predicting no change. Against internal photoemission, the conduction edges of insulators other than silica lay 0.5 eV too low on silicon, on average, and 0.5 eV too high on germanium. Barriers for holes were 0.7 eV too high on average, and Al₂O₃'s and HfO₂'s on silicon 0.9 to 2.3 eV too high. Nine of the alloy channels weren't compared, SiGe among them. The channel's gap, which the barrier for electrons subtracts, is unchecked, as are the density, the permittivity and the bonds.", "properties": {}}, "caveats": ["The potential feels no long-range field, and it sets where the ions near the interface end up, and so the interface's dipole. Melting eight pairs again in r²SCAN moved their mean barriers by up to 0.7 eV, and the standard errors leave that out.", "A stack has a gap if r²SCAN gives it over 0.3 eV at its one k-point. The others are averaged in, and the mean is unsound if they are the majority.", "By our own rule, a cell is partly crystallised if its cations' strongest Bragg peak is over half a perfect crystal's. Glassy ones have 0.15 to 0.4 of it, and some lie between.", "The hybrid's gaps of these glasses can miss those of real films by about 2 eV either way. Silica's is 9.9 eV against a measured 8.9 (Afanas'ev and Stesmans, 2000)."], "this_stack": {"electron_barrier_ev": 2.623, "hole_barrier_ev": 2.589, "r2scan_gap_at_one_k_point_ev": 1.249}, "mean_of_all_stacks": {"electron_barrier_ev": 2.858, "hole_barrier_ev": 2.354, "percent_with_a_gap": 100.0}, "partly_crystallised": false, "strongest_bragg_peak_of_the_cations": 0.164, "mean_atom_of_the_channel_faces": {"bonds_to_insulator_anions": 2.562, "bonds_to_insulator_cations": 0.125, "bonds_along_the_face": 0.0, "share_with_under_four_bonds": 0.0}, "largest_force_left_ev_angstrom": 0.019, "quench_ps": 13.8, "structure_from_learned_potential": {"lattice_angstrom": [[12.219, 0.0, 0.0], [0.0, 12.219, 0.0], [0.0, 0.0, 31.778]], "sites_fractional": [["In", 0.0288, 0.9984, 0.4828], ["In", 0.256, 0.2503, 0.4948], ["In", 0.9637, 0.4854, 0.4827], ["In", 0.2472, 0.7482, 0.4773], ["In", 0.4723, 0.0041, 0.4574], ["In", 0.7486, 0.2711, 0.4818], ["In", 0.5256, 0.5506, 0.4894], ["In", 0.7904, 0.7692, 0.5048], ["As", 0.118, 0.3689, 0.4418], ["As", 0.362, 0.1593, 0.4269], ["As", 0.1231, 0.8691, 0.4286], ["As", 0.377, 0.6199, 0.4342], ["As", 0.6186, 0.3916, 0.4359], ["As", 0.8811, 0.1296, 0.4379], ["As", 0.6278, 0.8665, 0.4398], ["As", 0.8719, 0.6428, 0.4376], ["In", 0.0013, 0.2503, 0.3865], ["In", 0.2496, 0.0042, 0.3844], ["In", 0.9964, 0.745, 0.3831], ["In", 0.2438, 0.4915, 0.388], ["In", 0.5113, 0.2623, 0.3831], ["In", 0.7524, 0.0019, 0.3887], ["In", 0.5017, 0.7512, 0.3856], ["In", 0.7525, 0.5067, 0.3869], ["As", 0.125, 0.125, 0.3364], ["As", 0.375, 0.375, 0.3364], ["As", 0.125, 0.625, 0.3364], ["As", 0.375, 0.875, 0.3364], ["As", 0.625, 0.125, 0.3364], ["As", 0.875, 0.375, 0.3364], ["As", 0.625, 0.625, 0.3364], ["As", 0.875, 0.875, 0.3364], ["In", 0.0, 0.0, 0.2884], ["In", 0.25, 0.25, 0.2884], ["In", 0.0, 0.5, 0.2884], ["In", 0.25, 0.75, 0.2884], ["In", 0.5, 0.0, 0.2884], ["In", 0.75, 0.25, 0.2884], ["In", 0.5, 0.5, 0.2884], ["In", 0.75, 0.75, 0.2884], ["As", 0.125, 0.375, 0.2403], ["As", 0.375, 0.125, 0.2403], ["As", 0.125, 0.875, 0.2403], ["As", 0.375, 0.625, 0.2403], ["As", 0.625, 0.375, 0.2403], ["As", 0.875, 0.125, 0.2403], ["As", 0.625, 0.875, 0.2403], ["As", 0.875, 0.625, 0.2403], ["In", 0.0, 0.25, 0.1923], ["In", 0.25, 0.0, 0.1923], ["In", 0.0, 0.75, 0.1923], ["In", 0.25, 0.5, 0.1923], ["In", 0.5, 0.25, 0.1923], ["In", 0.75, 0.0, 0.1923], ["In", 0.5, 0.75, 0.1923], ["In", 0.75, 0.5, 0.1923], ["As", 0.125, 0.125, 0.1442], ["As", 0.375, 0.375, 0.1442], ["As", 0.125, 0.625, 0.1442], ["As", 0.375, 0.875, 0.1442], ["As", 0.625, 0.125, 0.1442], ["As", 0.875, 0.375, 0.1442], ["As", 0.625, 0.625, 0.1442], ["As", 0.875, 0.875, 0.1442], ["In", 0.0077, 0.9921, 0.0922], ["In", 0.251, 0.2464, 0.0964], ["In", 0.9988, 0.4989, 0.0958], ["In", 0.2482, 0.7531, 0.0943], ["In", 0.4974, 0.0085, 0.0952], ["In", 0.7502, 0.2488, 0.0951], ["In", 0.4983, 0.5066, 0.0948], ["In", 0.7469, 0.752, 0.0946], ["As", 0.1183, 0.3611, 0.0501], ["As", 0.3721, 0.1262, 0.0427], ["As", 0.1289, 0.8614, 0.0383], ["As", 0.3775, 0.6375, 0.044], ["As", 0.6205, 0.3761, 0.047], ["As", 0.8849, 0.1294, 0.0463], ["As", 0.6229, 0.8872, 0.0468], ["As", 0.8766, 0.627, 0.0477], ["In", 0.0271, 0.2209, 0.9917], ["In", 0.2618, 0.9899, 0.9905], ["In", 0.9953, 0.7259, 0.9868], ["In", 0.2351, 0.5046, 0.0096], ["In", 0.457, 0.2942, 0.0009], ["In", 0.7741, 0.9875, 0.0022], ["In", 0.4932, 0.7804, 0.9942], ["In", 0.7727, 0.4795, 0.0026], ["O", 0.4347, 0.0841, 0.6221], ["O", 0.8921, 0.3595, 0.6931], ["O", 0.0636, 0.5904, 0.6307], ["O", 0.3545, 0.8881, 0.4906], ["Zr", 0.373, 0.4761, 0.7424], ["Zr", 0.5698, 0.0016, 0.7956], ["O", 0.9632, 0.2175, 0.8636], ["O", 0.8387, 0.0131, 0.8659], ["Zr", 0.3228, 0.1096, 0.834], ["O", 0.3432, 0.3812, 0.5217], ["O", 0.6425, 0.7358, 0.6816], ["O", 0.4974, 0.3068, 0.938], ["O", 0.3884, 0.5814, 0.797], ["O", 0.2888, 0.9724, 0.8704], ["O", 0.6411, 0.396, 0.8405], ["O", 0.1531, 0.6931, 0.5282], ["O", 0.7003, 0.9079, 0.8234], ["O", 0.0322, 0.9145, 0.671], ["O", 0.216, 0.4417, 0.8756], ["O", 0.4527, 0.6831, 0.5335], ["O", 0.7464, 0.0217, 0.9355], ["O", 0.7858, 0.418, 0.6002], ["Zr", 0.0178, 0.7327, 0.6663], ["Zr", 0.9239, 0.9293, 0.9199], ["Zr", 0.2964, 0.7137, 0.6968], ["O", 0.9578, 0.8317, 0.847], ["Zr", 0.1382, 0.8496, 0.8711], ["O", 0.4928, 0.7498, 0.6248], ["Zr", 0.7791, 0.1533, 0.7443], ["O", 0.9886, 0.5904, 0.7279], ["O", 0.4751, 0.1809, 0.8245], ["Zr", 0.586, 0.2801, 0.8005], ["O", 0.9041, 0.384, 0.979], ["O", 0.7984, 0.8089, 0.9068], ["O", 0.3892, 0.8849, 0.9544], ["O", 0.6262, 0.686, 0.9768], ["Zr", 0.5008, 0.7339, 0.7676], ["O", 0.4069, 0.3358, 0.71], ["O", 0.7214, 0.1642, 0.6827], ["O", 0.3245, 0.3931, 0.9721], ["O", 0.1062, 0.953, 0.5454], ["O", 0.1924, 0.9838, 0.7317], ["O", 0.2685, 0.5456, 0.6881], ["Zr", 0.0086, 0.4608, 0.9418], ["O", 0.2867, 0.2029, 0.8919], ["Zr", 0.0138, 0.2501, 0.6669], ["O", 0.2598, 0.5374, 0.589], ["O", 0.4495, 0.7717, 0.8286], ["O", 0.8692, 0.9343, 0.5118], ["O", 0.9858, 0.8677, 0.759], ["O", 0.1613, 0.1087, 0.9623], ["O", 0.4443, 0.4129, 0.8724], ["O", 0.036, 0.389, 0.7956], ["Zr", 0.0376, 0.0048, 0.728], ["O", 0.8043, 0.7667, 0.772], ["O", 0.254, 0.3906, 0.7661], ["Zr", 0.4194, 0.8671, 0.8873], ["O", 0.2456, 0.9861, 0.6084], ["O", 0.2865, 0.7647, 0.8797], ["O", 0.9474, 0.1201, 0.9393], ["Zr", 0.4217, 0.3929, 0.5742], ["O", 0.9141, 0.2051, 0.5395], ["O", 0.8691, 0.7525, 0.6842], ["O", 0.7136, 0.082, 0.595], ["O", 0.0339, 0.791, 0.6049], ["O", 0.3366, 0.7679, 0.7574], ["O", 0.9204, 0.0201, 0.5978], ["Zr", 0.2788, 0.1641, 0.6217], ["Zr", 0.9286, 0.4416, 0.7475], ["O", 0.6111, 0.6272, 0.7935], ["O", 0.7016, 0.492, 0.9432], ["Zr", 0.1065, 0.5051, 0.837], ["O", 0.3008, 0.3306, 0.6178], ["O", 0.9027, 0.6194, 0.9417], ["O", 0.4951, 0.41, 0.7806], ["O", 0.1384, 0.7393, 0.7114], ["Zr", 0.517, 0.2163, 0.6953], ["Zr", 0.1119, 0.1573, 0.901], ["O", 0.4592, 0.6257, 0.7135], ["O", 0.4588, 0.5374, 0.6164], ["O", 0.1049, 0.5672, 0.9734], ["Zr", 0.2861, 0.712, 0.8171], ["O", 0.6837, 0.1313, 0.7982], ["Zr", 0.3522, 0.0095, 0.7348], ["Zr", 0.2641, 0.9966, 0.5365], ["Zr", 0.7219, 0.5382, 0.5558], ["O", 0.6773, 0.6376, 0.6059], ["O", 0.0328, 0.7958, 0.9225], ["O", 0.3565, 0.8461, 0.5679], ["O", 0.187, 0.0837, 0.489], ["O", 0.7812, 0.9805, 0.7419], ["O", 0.2812, 0.1552, 0.5569], ["O", 0.5871, 0.8638, 0.7535], ["O", 0.4988, 0.2538, 0.5674], ["Zr", 0.823, 0.0711, 0.5442], ["O", 0.0861, 0.1896, 0.7386], ["O", 0.7898, 0.486, 0.769], ["O", 0.7377, 0.9155, 0.6543], ["Zr", 0.0381, 0.6439, 0.5669], ["Zr", 0.6805, 0.9235, 0.887], ["O", 0.4751, 0.0215, 0.5271], ["O", 0.4022, 0.9797, 0.7949], ["O", 0.6342, 0.2708, 0.7386], ["Zr", 0.611, 0.3928, 0.9064], ["Zr", 0.5171, 0.52, 0.8311], ["O", 0.5169, 0.0782, 0.7344], ["O", 0.2996, 0.15, 0.7722], ["O", 0.6684, 0.8225, 0.55], ["Zr", 0.6524, 0.8049, 0.6157], ["O", 0.1082, 0.6643, 0.8645], ["O", 0.3317, 0.1474, 0.6887], ["Zr", 0.5715, 0.5937, 0.6594], ["O", 0.5707, 0.4683, 0.5468], ["Zr", 0.0462, 0.7079, 0.7696], ["O", 0.9828, 0.4965, 0.8808], ["Zr", 0.0156, 0.2162, 0.8014], ["Zr", 0.3643, 0.6639, 0.5895], ["Zr", 0.9437, 0.6735, 0.8815], ["O", 0.0499, 0.3574, 0.6157], ["O", 0.162, 0.8203, 0.8093], ["O", 0.8761, 0.6601, 0.5485], ["O", 0.8735, 0.2682, 0.7698], ["O", 0.5854, 0.285, 0.6453], ["Zr", 0.4992, 0.8471, 0.5341], ["O", 0.1729, 0.6057, 0.7886], ["Zr", 0.5563, 0.1086, 0.5723], ["Zr", 0.8338, 0.1612, 0.8975], ["O", 0.6804, 0.6231, 0.5042], ["Zr", 0.8147, 0.0624, 0.6464], ["O", 0.8733, 0.2349, 0.6262], ["O", 0.9432, 0.0657, 0.7849], ["O", 0.1497, 0.3424, 0.6848], ["Zr", 0.9215, 0.3451, 0.5736], ["O", 0.531, 0.9847, 0.8639], ["O", 0.9254, 0.1099, 0.6939], ["O", 0.6701, 0.4783, 0.6767], ["Zr", 0.8656, 0.9221, 0.805], ["O", 0.2826, 0.7519, 0.6358], ["O", 0.5439, 0.9276, 0.595], ["O", 0.5759, 0.5723, 0.8876], ["O", 0.8232, 0.4087, 0.5173], ["O", 0.7189, 0.2685, 0.9043], ["Zr", 0.7393, 0.3393, 0.656], ["O", 0.5766, 0.803, 0.9064], ["O", 0.1139, 0.1323, 0.6373], ["O", 0.0871, 0.3083, 0.9347], ["Zr", 0.2431, 0.2578, 0.7301], ["Zr", 0.6866, 0.6607, 0.9214], ["O", 0.7843, 0.6297, 0.863], ["O", 0.6831, 0.1413, 0.5201], ["Zr", 0.1816, 0.4622, 0.6379], ["O", 0.3808, 0.8865, 0.6897], ["O", 0.9049, 0.8897, 0.9807], ["Zr", 0.3935, 0.9101, 0.6275], ["Zr", 0.0716, 0.9585, 0.6102], ["O", 0.1526, 0.1549, 0.8343], ["O", 0.0134, 0.4806, 0.5474], ["Zr", 0.3278, 0.3542, 0.9092], ["Zr", 0.7475, 0.83, 0.7148], ["O", 0.9533, 0.6155, 0.8106], ["Zr", 0.7799, 0.6227, 0.801], ["O", 0.0683, 0.993, 0.8918]]}, "structure_after_r2scan": {"lattice_angstrom": [[12.219, 0.0, 0.0], [0.0, 12.219, 0.0], [0.0, 0.0, 31.778]], "sites_fractional": [["In", 0.0258, 0.9922, 0.4831], ["In", 0.2555, 0.2423, 0.4953], ["In", 0.9627, 0.4795, 0.4832], ["In", 0.2463, 0.7423, 0.4772], ["In", 0.4715, 0.9987, 0.4587], ["In", 0.749, 0.2635, 0.4818], ["In", 0.5259, 0.5452, 0.4899], ["In", 0.7902, 0.7604, 0.505], ["As", 0.1187, 0.3658, 0.4424], ["As", 0.3625, 0.1539, 0.4277], ["As", 0.1231, 0.866, 0.4288], ["As", 0.3779, 0.6157, 0.4343], ["As", 0.6183, 0.387, 0.4367], ["As", 0.8813, 0.1255, 0.4377], ["As", 0.6275, 0.8636, 0.4396], ["As", 0.8722, 0.638, 0.4381], ["In", 0.0009, 0.2493, 0.3869], ["In", 0.2479, 0.002, 0.3848], ["In", 0.995, 0.7432, 0.3836], ["In", 0.2425, 0.4903, 0.3883], ["In", 0.5096, 0.2601, 0.3837], ["In", 0.7506, 0.9999, 0.3889], ["In", 0.5004, 0.7494, 0.3861], ["In", 0.751, 0.5039, 0.3875], ["As", 0.125, 0.125, 0.3364], ["As", 0.375, 0.375, 0.3364], ["As", 0.125, 0.625, 0.3364], ["As", 0.375, 0.875, 0.3364], ["As", 0.625, 0.125, 0.3364], ["As", 0.875, 0.375, 0.3364], ["As", 0.625, 0.625, 0.3364], ["As", 0.875, 0.875, 0.3364], ["In", 0.0, 0.0, 0.2884], ["In", 0.25, 0.25, 0.2884], ["In", 0.0, 0.5, 0.2884], ["In", 0.25, 0.75, 0.2884], ["In", 0.5, 0.0, 0.2884], ["In", 0.75, 0.25, 0.2884], ["In", 0.5, 0.5, 0.2884], ["In", 0.75, 0.75, 0.2884], ["As", 0.125, 0.375, 0.2403], ["As", 0.375, 0.125, 0.2403], ["As", 0.125, 0.875, 0.2403], ["As", 0.375, 0.625, 0.2403], ["As", 0.625, 0.375, 0.2403], ["As", 0.875, 0.125, 0.2403], ["As", 0.625, 0.875, 0.2403], ["As", 0.875, 0.625, 0.2403], ["In", 0.0, 0.25, 0.1923], ["In", 0.25, 0.0, 0.1923], ["In", 0.0, 0.75, 0.1923], ["In", 0.25, 0.5, 0.1923], ["In", 0.5, 0.25, 0.1923], ["In", 0.75, 0.0, 0.1923], ["In", 0.5, 0.75, 0.1923], ["In", 0.75, 0.5, 0.1923], ["As", 0.125, 0.125, 0.1442], ["As", 0.375, 0.375, 0.1442], ["As", 0.125, 0.625, 0.1442], ["As", 0.375, 0.875, 0.1442], ["As", 0.625, 0.125, 0.1442], ["As", 0.875, 0.375, 0.1442], ["As", 0.625, 0.625, 0.1442], ["As", 0.875, 0.875, 0.1442], ["In", 0.0076, 0.9919, 0.092], ["In", 0.2524, 0.2446, 0.0959], ["In", 0.0002, 0.4971, 0.0957], ["In", 0.2488, 0.7522, 0.0938], ["In", 0.4987, 0.0061, 0.095], ["In", 0.7503, 0.2484, 0.0949], ["In", 0.5004, 0.5041, 0.0945], ["In", 0.748, 0.7501, 0.0944], ["As", 0.1169, 0.3568, 0.0498], ["As", 0.3732, 0.1228, 0.0422], ["As", 0.1271, 0.8596, 0.0381], ["As", 0.3783, 0.6336, 0.044], ["As", 0.6222, 0.3746, 0.0459], ["As", 0.8843, 0.1278, 0.0458], ["As", 0.6228, 0.8828, 0.0462], ["As", 0.8764, 0.6236, 0.0476], ["In", 0.0271, 0.215, 0.9908], ["In", 0.2627, 0.985, 0.9905], ["In", 0.9962, 0.7197, 0.9872], ["In", 0.2363, 0.4996, 0.0098], ["In", 0.4576, 0.2917, 0.0009], ["In", 0.7748, 0.9831, 0.002], ["In", 0.4945, 0.773, 0.9938], ["In", 0.7748, 0.4778, 0.0007], ["O", 0.4347, 0.0748, 0.6218], ["O", 0.8938, 0.3514, 0.6926], ["O", 0.0624, 0.5781, 0.6313], ["O", 0.3532, 0.8833, 0.4911], ["Zr", 0.3749, 0.465, 0.7411], ["Zr", 0.5692, 0.9951, 0.7963], ["O", 0.9634, 0.2072, 0.863], ["O", 0.8386, 0.0048, 0.8661], ["Zr", 0.3233, 0.1001, 0.834], ["O", 0.3429, 0.3733, 0.522], ["O", 0.6416, 0.7268, 0.6819], ["O", 0.4968, 0.2996, 0.938], ["O", 0.39, 0.573, 0.7952], ["O", 0.2899, 0.9634, 0.8705], ["O", 0.6423, 0.3886, 0.8399], ["O", 0.149, 0.686, 0.5271], ["O", 0.7, 0.9024, 0.8237], ["O", 0.0313, 0.9034, 0.6719], ["O", 0.2143, 0.4359, 0.8765], ["O", 0.4525, 0.6749, 0.5331], ["O", 0.7459, 0.0143, 0.9352], ["O", 0.7886, 0.4093, 0.6001], ["Zr", 0.0169, 0.7176, 0.6678], ["Zr", 0.924, 0.9222, 0.9197], ["Zr", 0.2979, 0.7044, 0.6965], ["O", 0.957, 0.8248, 0.8483], ["Zr", 0.1375, 0.8363, 0.8717], ["O", 0.4932, 0.7398, 0.6245], ["Zr", 0.7828, 0.1442, 0.7444], ["O", 0.9922, 0.5828, 0.7272], ["O", 0.4792, 0.1668, 0.8231], ["Zr", 0.588, 0.2708, 0.8002], ["O", 0.9049, 0.3781, 0.9784], ["O", 0.796, 0.7991, 0.9069], ["O", 0.389, 0.877, 0.9541], ["O", 0.6248, 0.6747, 0.977], ["Zr", 0.504, 0.7242, 0.7669], ["O", 0.4098, 0.3257, 0.7088], ["O", 0.7239, 0.1533, 0.6832], ["O", 0.3251, 0.3887, 0.9719], ["O", 0.1055, 0.9411, 0.5459], ["O", 0.1931, 0.9736, 0.7319], ["O", 0.2686, 0.5363, 0.6879], ["Zr", 0.011, 0.4548, 0.9423], ["O", 0.2869, 0.1961, 0.891], ["Zr", 0.015, 0.24, 0.6665], ["O", 0.2567, 0.5324, 0.5889], ["O", 0.4529, 0.7621, 0.8278], ["O", 0.869, 0.9279, 0.512], ["O", 0.9871, 0.8586, 0.7601], ["O", 0.1626, 0.1031, 0.9619], ["O", 0.4441, 0.4005, 0.871], ["O", 0.0375, 0.3813, 0.7961], ["Zr", 0.0383, 0.9951, 0.7282], ["O", 0.8031, 0.7588, 0.773], ["O", 0.2554, 0.3811, 0.7644], ["Zr", 0.4187, 0.8583, 0.8878], ["O", 0.2452, 0.9772, 0.6082], ["O", 0.2879, 0.7541, 0.8788], ["O", 0.9473, 0.1109, 0.939], ["Zr", 0.4238, 0.3836, 0.5738], ["O", 0.9182, 0.1952, 0.5395], ["O", 0.8683, 0.741, 0.6852], ["O", 0.7151, 0.0699, 0.596], ["O", 0.0335, 0.7788, 0.6062], ["O", 0.3393, 0.7609, 0.7567], ["O", 0.9223, 0.0099, 0.5986], ["Zr", 0.2792, 0.1551, 0.622], ["Zr", 0.9324, 0.4335, 0.7467], ["O", 0.6126, 0.6163, 0.7928], ["O", 0.7017, 0.4851, 0.9416], ["Zr", 0.1037, 0.4981, 0.8382], ["O", 0.302, 0.322, 0.6176], ["O", 0.9042, 0.6103, 0.943], ["O", 0.4946, 0.3985, 0.7804], ["O", 0.1404, 0.7302, 0.712], ["Zr", 0.5197, 0.205, 0.695], ["Zr", 0.112, 0.1475, 0.9007], ["O", 0.4593, 0.6166, 0.7127], ["O", 0.4577, 0.5283, 0.6162], ["O", 0.1066, 0.5626, 0.9737], ["Zr", 0.2908, 0.7052, 0.8159], ["O", 0.6859, 0.1232, 0.7977], ["Zr", 0.3528, 0.9991, 0.7349], ["Zr", 0.2606, 0.9882, 0.5366], ["Zr", 0.7238, 0.5298, 0.5561], ["O", 0.6774, 0.6288, 0.6061], ["O", 0.0306, 0.7879, 0.9236], ["O", 0.3565, 0.8366, 0.5679], ["O", 0.1814, 0.0784, 0.4908], ["O", 0.7841, 0.9709, 0.7417], ["O", 0.2808, 0.1459, 0.5571], ["O", 0.5874, 0.8564, 0.7539], ["O", 0.4992, 0.2444, 0.5664], ["Zr", 0.8252, 0.0627, 0.5453], ["O", 0.0881, 0.1802, 0.739], ["O", 0.7933, 0.48, 0.767], ["O", 0.7385, 0.905, 0.6548], ["Zr", 0.039, 0.6345, 0.5671], ["Zr", 0.68, 0.9158, 0.8874], ["O", 0.4817, 0.0129, 0.527], ["O", 0.4015, 0.9695, 0.795], ["O", 0.6348, 0.2617, 0.738], ["Zr", 0.6108, 0.3838, 0.9059], ["Zr", 0.5165, 0.51, 0.8303], ["O", 0.5167, 0.0688, 0.7347], ["O", 0.3004, 0.1406, 0.772], ["O", 0.6683, 0.8133, 0.55], ["Zr", 0.6528, 0.7964, 0.6159], ["O", 0.1038, 0.6573, 0.8667], ["O", 0.3322, 0.1368, 0.6883], ["Zr", 0.5712, 0.585, 0.6588], ["O", 0.572, 0.4609, 0.547], ["Zr", 0.0497, 0.7003, 0.7703], ["O", 0.9799, 0.489, 0.8814], ["Zr", 0.0177, 0.2082, 0.8012], ["Zr", 0.3643, 0.6554, 0.5892], ["Zr", 0.9394, 0.6657, 0.8829], ["O", 0.0521, 0.3465, 0.6152], ["O", 0.1621, 0.8095, 0.8096], ["O", 0.8765, 0.6494, 0.5487], ["O", 0.876, 0.2609, 0.7693], ["O", 0.5894, 0.2699, 0.6441], ["Zr", 0.4999, 0.8392, 0.5347], ["O", 0.1737, 0.5971, 0.7908], ["Zr", 0.5588, 0.1006, 0.5733], ["Zr", 0.8338, 0.1535, 0.8972], ["O", 0.6823, 0.6141, 0.5043], ["Zr", 0.8162, 0.0512, 0.6471], ["O", 0.8739, 0.2248, 0.626], ["O", 0.9425, 0.0579, 0.7848], ["O", 0.1493, 0.333, 0.685], ["Zr", 0.9239, 0.3353, 0.5734], ["O", 0.5308, 0.9751, 0.8644], ["O", 0.9271, 0.1012, 0.6942], ["O", 0.6685, 0.4674, 0.6751], ["Zr", 0.8657, 0.914, 0.8054], ["O", 0.2829, 0.7442, 0.6358], ["O", 0.5441, 0.9179, 0.5954], ["O", 0.5707, 0.5642, 0.887], ["O", 0.8249, 0.3992, 0.5174], ["O", 0.7171, 0.2591, 0.904], ["Zr", 0.7418, 0.3298, 0.6555], ["O", 0.5746, 0.7949, 0.9073], ["O", 0.1156, 0.1224, 0.6385], ["O", 0.0854, 0.2996, 0.934], ["Zr", 0.245, 0.2472, 0.7294], ["Zr", 0.6812, 0.6532, 0.9205], ["O", 0.7824, 0.6194, 0.8632], ["O", 0.6869, 0.1367, 0.5217], ["Zr", 0.1825, 0.4521, 0.6378], ["O", 0.3822, 0.8774, 0.6894], ["O", 0.9037, 0.8845, 0.9805], ["Zr", 0.3931, 0.9007, 0.6274], ["Zr", 0.0719, 0.945, 0.6109], ["O", 0.1529, 0.1442, 0.8342], ["O", 0.0146, 0.4714, 0.5474], ["Zr", 0.3277, 0.347, 0.9089], ["Zr", 0.7473, 0.8207, 0.7153], ["O", 0.9538, 0.6083, 0.8105], ["Zr", 0.7809, 0.6133, 0.8011], ["O", 0.0707, 0.9822, 0.8927]]}, "definitions": "The barrier for holes is the channel's valence edge less the insulator's, and that for electrons is the insulator's conduction edge less the channel's. By our own rule, the glass's valence edge passes over one filled level for every 20 anions, which in oxides usually puts it 0.2 to 0.7 eV under the highest, and with nitrogen can put it further. Its conduction edge passes over up to as many empty levels that are spread over fewer than ten atoms.", "run_times": ["r²SCAN and HSE06 on the channel's crystal in our DFT code (8 atoms): 52 s on 16 vCPUs (AMD EPYC).", "melt, quench and vibrations of the glass with PET-MAD, 6 runs (99 atoms): 888 to 1,535 s each on 4 vCPUs (AMD EPYC, Intel Xeon).", "r²SCAN relaxation of the glass in our DFT code, 6 runs (99 atoms): 70 to 394 s each on 16 vCPUs (AMD EPYC, Intel Xeon).", "levels of the glass in our DFT code, once with HSE06 and twice with dielectric-dependent PBE0, 6 runs (99 atoms): 195 to 486 s each on 16 vCPUs (AMD EPYC, Intel Xeon).", "melt and quench of the insulator on the channel with PET-MAD, 10 runs (250 atoms): 930 to 10,585 s each on 16 vCPUs (AMD EPYC, Intel Xeon).", "r²SCAN relaxation of the stack in our DFT code, 10 runs (250 atoms): 260 to 533 s each on 16 vCPUs (AMD EPYC, Intel Xeon)."]}